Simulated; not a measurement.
{"formula": "CuO", "space_group": "I4/m", "property": "magnetic ground state among collinear orders", "method": {"name": "r²SCAN+U (U = 3 eV on Cu)", "program": "dft", "known_error": "It can choose the wrong order, or give one to a crystal that really has none, and on three antiferromagnets of divalent Cu in our tests, r²SCAN with a U made the strongest coupling 1.3 to 1.9 times the measured one. Its competing phases and elements may have used one too. Put on one zero, their energies agreed within 0.13 meV per atom in nine of ten, but about one magnetic run in fifty ended in another state."}, "notes": ["The moments are spins alone, and a site's is that within a sphere whose radius is about 0.4 of its atom's shortest bond.", "In our tests on ten oxides and oxychlorides of divalent Cu, the gap in r²SCAN with a U missed measured ones by 0.4 eV on average, and was from 1.0 too narrow to 0.4 too wide."], "caution": "Some of these results are doubtful; see the notes after them.", "structure": {"cell": {"a": 6.887, "c": 3.871}, "sites": [["Cu", "8h", 0.1025, 0.2913, 0], ["O", "8h", 0.1734, 0.6405, 0]], "relaxed_in": "r²SCAN+U (U = 3 eV on Cu)", "starting_structure": "a calculated one from the Alexandria database"}, "values": {"magnetic_order": "antiferromagnetic", "kind_of_order_is_decided_in_this_method": true, "net_moment_μB_per_formula_unit": 0.0, "site_moments_μB": {"Cu": [0.64, -0.64], "O": [0.14, -0.14]}, "list_of_orders": [{"order": "spins opposed in half of the Cu–Cu pairs at 2.87 Å, half at 3.01 Å, all at 3.04 Å, all at 3.84 Å and half at 4.45 Å", "energy_meV_per_magnetic_atom": -48}, {"order": "the ground state's order (spins opposed in half of the Cu–Cu pairs at 2.87 Å, half at 3.01 Å, none at 3.04 Å, all at 3.84 Å and half at 4.45 Å)", "energy_meV_per_magnetic_atom": -47}, {"order": "spins opposed in none of the Cu–Cu pairs at 2.87 Å, all at 3.01 Å, all at 3.04 Å, none at 3.84 Å and all at 4.45 Å", "energy_meV_per_magnetic_atom": -9.4}, {"order": "spins opposed in none of the Cu–Cu pairs at 2.87 Å, half at 3.01 Å, half at 3.04 Å, none at 3.84 Å and half at 4.45 Å", "energy_meV_per_magnetic_atom": -6.6}, {"order": "parallel spins", "energy_meV_per_magnetic_atom": 0}]}, "ground_state": {"method": "r²SCAN+U", "program": "dft", "energy_above_hull_meV_per_atom": 76}, "notes_on_the_results": {"notes": ["By their coarse meshes of k-points, the list's energies can be several meV off.", "The crystal lies 76 meV per atom above another structure of this formula, one from the Materials Project in space group C2/c. That structure was calculated in its measured magnetic order, which our search of orders doesn't reach.", "Spins are opposed in half of the Cu–Cu pairs at 2.86 Å and in half at 2.98 Å. The pairs that O bridges at over 140° are Cu–O–Cu at 3.87 Å (159°), all opposed; and Cu–O–Cu at 4.37 Å (167°), half opposed.", "This is the lowest state found from 11 collinear starts. The list's distances and energies, per Cu, are from rougher runs with fewer k-points, on the structure relaxed from parallel spins. With the two compared states relaxed and with the full k-points, this state lies 55 meV per Cu below parallel spins. The order that is lowest in the list ends 1.6 meV per Cu above this one. The list leaves out further states, from −0.5 up.", "In its magnetic order, a distortion strains the crystal by up to 0.2% and shifts atoms by up to 0.01 Å, which is averaged out in the structure that is given.", "The electrons with a U may settle in several states, and this is the lowest that a search found in this cell."]}}